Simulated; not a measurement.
{"formula": "Ta3Co4B7", "space_group": "Cmcm", "property": "plasma frequency and Fermi velocity", "method": {"name": "r²SCAN", "program": "The DFT code and BoltzTraP2 26.3.1", "known_error": "In our tests on 28 metals, its plasma frequencies missed the measured ones by 13% in the median and were mostly too high, most of all in the magnets Fe and FeSn, at 1.7 and 2.6 times the measured."}, "notes": ["BoltzTraP2 interpolated the bands from 425 irreducible k-points. The sums over the Fermi surface are at 300 K, without spin–orbit coupling. The plasma frequency is Drude's, unscreened. All electrons are taken to have one mean free path λ, which isn't calculated. Correlations that make electrons heavier are left out.", "These are the figures of the magnetic order that is given, and can change much with that order.", "The remaining notes are on the crystal's structure and ground state.", "r²SCAN puts the magnetic metals Cr, Fe and Co too low in energy beside many of their compounds, so one that has been made can seem unstable, most of all where that element is among its competing phases."], "caution": "The crystal's structure or ground state is in some doubt; see the notes after the results.", "structure": {"cell": {"a": 3.173, "b": 18.241, "c": 8.818}, "sites": [["Ta", "4c", 0, 0.1988, 0.25], ["Ta", "8f", 0, 0.0812, 0.5553], ["Co", "4c", 0, 0.042, 0.25], ["Co", "4c", 0, 0.3439, 0.25], ["Co", "8f", 0, 0.3013, 0.507], ["B", "4c", 0, 0.4546, 0.25], ["B", "8f", 0, 0.2103, 0.6448], ["B", "8f", 0, 0.39, 0.6475], ["B", "8f", 0, 0.4846, 0.593]], "relaxed_in": "r²SCAN", "starting_structure": "a calculated one from the Open Quantum Materials Database"}, "values": {"plasma_frequency_eV": 2.27, "rms_fermi_velocity_1e5_m_per_s": 2.31, "resistivity_times_mean_free_path_1e-16_ohm_m2": 24.0, "lowest_plasma_frequency_eV": 2.01, "highest_plasma_frequency_eV": 2.71, "resistivity_times_mean_free_path_along_best_axis_1e-16_ohm_m2": 17.7, "resistivity_times_mean_free_path_along_worst_axis_1e-16_ohm_m2": 29.5, "spin_polarisation_of_current_percent": 3}, "ground_state": {"method": "r²SCAN", "program": "dft", "energy_above_hull_meV_per_atom": 7, "magnetic_order": "ferromagnetic", "kind_of_order_is_decided_in_this_method": false}, "notes_on_the_results": {"notes": ["The plasma frequency is 2.71 eV along a, 2.02 along b and 2.01 along c, with a root mean square of 2.27.", "The resistivity times λ is 17.7 × 10⁻¹⁶ Ω m² along a, 29.0 along b and 29.5 along c, with a harmonic mean of 24.0.", "The mean plasma frequency is 1.63 eV for the majority spin and 1.59 eV for the minority spin, which add in squares. In these sums the two spins have 0.17 and 0.17 states per eV and atom, with root-mean-square velocities of 2.35 and 2.28 × 10⁵ m/s. With one relaxation time, the current's spin polarisation is 3%, in favour of the majority spin.", "The remaining notes are on the crystal's structure and ground state.", "The magnetic order is undecided, since the lowest states are too close to rank with confidence. DFT often gives a metal weak moments that the real one lacks, so this one's may not be real."]}, "run_times": {"this_property": ["r²SCAN single point with band energies, 6 runs (28 atoms, 400 k-points, spin-polarised): from 55 s (bands at 71 k-points) to 1.7 min (bands at 320 k-points) on 16 vCPUs (AMD EPYC), summing to 7.8 min.", "BoltzTraP2, band interpolation and Boltzmann transport, 3 runs (28 atoms): from 5 s (21 bands, 71 irreducible k-points) to 6 s (21 bands, 165 irreducible k-points) on 4 vCPUs (AMD EPYC), summing to 16 s.", "Together these used 2.1 vCPU-hours."]}}